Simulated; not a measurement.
{"formula": "K3AlO3", "space_group": "C2/m", "property": "Seebeck coefficient against doping and temperature", "of": {"carriers": "electrons"}, "method": {"name": "Boltzmann equation at a constant relaxation time, on HSE06's bands with spin–orbit coupling, as our own script fitted them to its levels and r²SCAN's", "program": "The DFT code and BoltzTraP2 26.3.1", "known_error": "In our only tests with gaps over 1 eV in r²SCAN, on three oxides and TiCoSb, whose gaps reach 2.2 eV, it fell short of all 14 measured coefficients, typically by a third."}, "notes": ["BoltzTraP2 interpolated the bands from 139 k-points that symmetry leaves distinct, and misses further points near the edges by about 1 meV.", "Each mass is that of one parabolic band with as many electrons and the same conductivity or Seebeck coefficient.", "The values without an axis are for grains of all orientations side by side. In so low a symmetry the axes are the conductivity's principal ones, which are found anew at each doping and temperature.", "While one sign of carrier conducts, the coefficient depends on how the relaxation time changes with energy, and not on its length. The second set of values has scattering in proportion to the density of states, which in doped crystals missed measurements by more, nearly always falling short, and sometimes had the wrong sign.", "The highest power factor is sought among the dopings of 10¹⁷ to 10²¹ per cm³ that give the coefficient the carriers' own sign, and leave the Fermi level within 0.5 eV of the gap.", "Doping only moves the Fermi level in the static crystal's bands, which is crude at 10²¹ per cm³. Phonon drag and polarons are left out, and whether the crystal can be so doped or so heated isn't calculated.", "The remaining notes are on the crystal's structure and ground state.", "The gap in r²SCAN is typically 20 to 30% too narrow, by our tests."], "caution": "Some of these results are doubtful; see the notes after them.", "values": {"net_doping_per_cm3": [1e+18, 1e+19, 1e+20, 1e+21], "seebeck_coefficient_microvolt_per_K": {"300 K": [-392, -202, -63, null], "600 K": [-482, -286, -115, null], "900 K": [-535, -338, -156, null]}, "seebeck_coefficient_with_scattering_by_density_of_states_microvolt_per_K": {"300 K": [-343, -160, -40, null], "600 K": [-433, -240, -80, null], "900 K": [-485, -290, -114, null]}, "seebeck_coefficient_by_axis_microvolt_per_K": {"best conducting": {"300 K": [-392, -202, -62, null], "600 K": [-482, -286, -115, null], "900 K": [-535, -338, -156, null]}, "second": {"300 K": [-392, -202, -62, null], "600 K": [-482, -286, -115, null], "900 K": [-534, -338, -155, null]}, "third": {"300 K": [-392, -202, -63, null], "600 K": [-482, -287, -116, null], "900 K": [-535, -339, -157, null]}}, "conductivity_over_relaxation_time_1e18_per_ohm_m_s": {"300 K": [0.061, 0.61, 5.9, null], "600 K": [0.06, 0.6, 5.8, null], "900 K": [0.058, 0.58, 5.7, null]}, "conductivity_over_relaxation_time_by_axis_1e18_per_ohm_m_s": {"best conducting": {"300 K": [0.063, 0.63, 6.0, null], "600 K": [0.061, 0.61, 5.9, null], "900 K": [0.06, 0.6, 5.8, null]}, "second": {"300 K": [0.061, 0.61, 5.9, null], "600 K": [0.06, 0.6, 5.8, null], "900 K": [0.058, 0.58, 5.6, null]}, "third": {"300 K": [0.059, 0.59, 5.7, null], "600 K": [0.058, 0.58, 5.6, null], "900 K": [0.057, 0.56, 5.5, null]}}, "fermi_level_above_the_conduction_band_bottom_eV": {"300 K": [-0.05, 0.02, 0.17, null], "600 K": [-0.16, -0.03, 0.15, null], "900 K": [-0.29, -0.1, 0.13, null]}, "conductivity_mass_in_electron_masses": {"300 K": [0.46, 0.46, 0.48, null], "600 K": [0.47, 0.47, 0.49, null], "900 K": [0.48, 0.48, 0.5, null]}, "seebeck_mass_in_electron_masses": {"300 K": [0.45, 0.45, 0.46, null], "600 K": [0.46, 0.46, 0.46, null], "900 K": [0.46, 0.46, 0.46, null]}, "highest_power_factor_over_relaxation_time_1e10_W_per_m_K2_s": {"300 K": 2.8, "600 K": 7.8, "900 K": 14}, "doping_at_that_power_factor_per_cm3": {"300 K": 3e+19, "600 K": 7e+19, "900 K": 1e+20}, "seebeck_coefficient_at_that_power_factor_microvolt_per_K": {"300 K": -131, "600 K": -134, "900 K": -135}, "gap_of_these_bands_eV": 4.6}, "structure": {"cell": {"a": 6.977, "b": 10.969, "c": 6.433, "beta": 102.7}, "sites": [["K", "4g", 0, 0.1952, 0], ["K", "4h", 0, 0.2659, 0.5], ["K", "4i", 0.3718, 0, 0.1472], ["Al", "4i", 0.1623, 0, 0.6455], ["O", "4i", 0.0993, 0, 0.3541], ["O", "8j", 0.2171, 0.3687, 0.2378]], "relaxed_in": "r²SCAN", "starting_structure": "a calculated one from the Materials Project"}, "ground_state": {"method": "r²SCAN", "program": "dft", "energy_above_hull_meV_per_atom": 0, "magnetic_order": "none"}, "notes_on_the_results": {"notes": ["The bands are r²SCAN's, corrected by a fit to HSE06's own levels at 40 k-points. Near the edges the fit misses a point that is left out of it by about 4 meV, on average.", "The bands have a gap of 4.60 eV, against a gap of 3.66 eV in r²SCAN with spin–orbit coupling.", "Within 0.3 eV of their bottom, the conduction bands have minima at Γ (one valley).", "A null Seebeck coefficient at one doping is where the Fermi level would lie over 0.5 eV beyond the gap, which wasn't calculated.", "The remaining notes are on the crystal's structure and ground state.", "Learned potentials relaxed some other structures of this formula and put them higher, and DFT didn't calculate them, so one may still be lower."]}, "run_times": {"this_property": ["r²SCAN+SOC single point with band energies, 6 runs (14 atoms, 48 k-points): from 7 s (bands at 4 k-points) to 19 s (bands at 74 k-points) on 16 vCPUs (AMD EPYC), summing to 82 s.", "Gaussian-process model of a hybrid's correction to the bands, 3 runs: 2 s each on 4 vCPUs (AMD EPYC), summing to 6 s.", "HSE06+SOC single point with band energies, 2 runs (14 atoms, 3×3×3 k-mesh, light settings): 55 s (bands at 12 k-points) and 59 s (bands at 18 k-points) on 16 vCPUs (AMD EPYC).", "BoltzTraP2, band interpolation and Boltzmann transport (14 atoms, 11 bands, 139 irreducible k-points): 6 s on 4 vCPUs (AMD EPYC).", "BoltzTraP2, band interpolation and search for valleys (14 atoms, 11 bands, 139 irreducible k-points): 3 s on 4 vCPUs (AMD EPYC).", "Together these used 53 vCPU-minutes."]}}